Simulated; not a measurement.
{"formula": "Rb4ScNp3Te8", "space_group": "R-3m", "property": "relaxed structure and formation energy", "method": {"name": "r²SCAN+rVV10", "program": "dft", "known_error": "On compounds of Pa to Cm in our tests, with or without rVV10, it missed over 50 measured formation enthalpies by 0.07 to 0.08 eV per atom and 147 volumes by 2.2% on average."}, "notes": ["A learned potential took the relaxation's first steps, and DFT finished it. No distortion of lower symmetry was looked for, except any that an order of spins or orbitals brings, so the crystal may be unstable against one.", "The values with spin–orbit coupling rest on a further run, with no atom moved and the spins started along c. All the others leave it out. With Pa to Cm we haven't tested the coupling's effect on the formation energy against measurement, and it can differ much between functionals and between programs.", "The hull is built from a list of measured and predicted phases of these elements, in the same method. Most of those were relaxed by a learned potential and then loosely by DFT, which in a few left the potential's cell as it was.", "In our tests the cohesive energies of 22 transition metals missed by 0.4 eV per atom on average, and a compound carries its elements' errors in proportion.", "In our tests the cohesive energies of Th to Cm missed by up to 1 eV per atom.", "A label such as Rb1 counts that element's sites, in the structure's order.", "The formation energy is relative to bcc Rb, hcp Sc (ferromagnetic in r²SCAN+rVV10, unlike the real metal; the moments lower that metal by about 40 meV per Sc atom), α-Np and trigonal Te.", "Our list of phases has no other structure of this formula, so none was compared.", "A partly filled 5f shell has several states in r²SCAN, and a calculation can end in one that is up to 0.1 eV per atom above the lowest, with another gap and another ranking of the magnetic orders.", "The moments on neptunium are the spins alone, without the orbital moment, which opposes the spin and is usually as large or larger. The real moments on neptunium, and their order, may be quite different, or they may vanish.", "Neptunium has no stable isotope, so this crystal is radioactive.", "Its two gaps alone don't show whether spin–orbit coupling has inverted the bands.", "With moments on an open 5f shell, the gap in r²SCAN+rVV10 was typically one to two thirds of HSE06's in our tests, both without spin–orbit coupling, which may narrow them.", "With spin–orbit coupling a gap in r²SCAN+rVV10 is usually too narrow, unless the bands are inverted, so it needn't be nearer the real one than the gap without.", "r²SCAN+rVV10 can choose the wrong magnetic order, or give one to a crystal that really has none."], "caution": "Some of these results are doubtful; see the notes after them.", "structure": {"cell": {"a": 9.082, "c": 25.251}, "sites": [["Rb", "3a", 0, 0, 0], ["Rb", "9e", 0.5, 0, 0], ["Sc", "3b", 0, 0, 0.5], ["Np", "9d", 0.5, 0, 0.5], ["Te", "6c", 0, 0, 0.2364], ["Te", "18h", 0.1586, 0.8414, 0.5666]], "relaxed_in": "r²SCAN+rVV10", "before_relaxation": {"source": "a calculated one from the Alexandria database", "space_group": "R-3m", "cell": {"a": 9.083, "c": 25.534}, "sites": [["Rb", "3a", 0, 0, 0], ["Rb", "9e", 0.5, 0, 0], ["Sc", "3b", 0, 0, 0.5], ["Np", "9d", 0.5, 0, 0.5], ["Te", "6c", 0, 0, 0.2337], ["Te", "18h", 0.1601, 0.8399, 0.5652]]}}, "values": {"formation_energy_eV_per_atom": -1.432, "energy_above_hull_meV_per_atom": 11, "cohesive_energy_eV_per_atom": 4.08, "band_gap_eV": 0.8, "density_g_per_cm3": 5.85, "volume_Å3_per_atom": 37.58, "magnetic_order": "ferromagnetic", "kind_of_order_is_decided_in_this_method": false, "net_moment_μB_per_formula_unit": 12.0, "formation_energy_with_spin_orbit_eV_per_atom": -1.385, "band_gap_with_spin_orbit_eV": 0.28, "dimensions_of_bonding": 3, "is_polar": false, "nearest_neighbours_Å": {"Sc–Te": 3.01, "Np–Te": 3.16, "Rb–Te": 3.59}, "neighbours": {"Rb1": "6 Te at 3.73 Å [RbTe₆ octahedron, angles 79 to 101°]", "Rb2": "6 Te (2 at 3.59 and 4 at 3.60 Å) [RbTe₆ octahedron, angles 74 to 106°]", "Sc": "6 Te at 3.01 Å [ScTe₆ octahedron]", "Np": "6 Te (2 at 3.16 and 4 at 3.17 Å) [NpTe₆ octahedron, angles 83 to 97°]", "Te1": "3 Np at 3.16 Å and 3 Rb at 3.59 Å", "Te2": "1 Sc at 3.01 Å, 2 Np at 3.17 Å and 3 Rb (2 at 3.60 and 1 at 3.73 Å)"}, "lowest_mixture_of_other_formulas": [{"formula": "RbNpTe2", "space_group": "R-3m", "share_of_atoms": 0.75, "formation_energy_eV_per_atom": -1.432, "structure_is_from": "Alexandria"}, {"formula": "RbScTe2", "space_group": "R-3m", "share_of_atoms": 0.25, "formation_energy_eV_per_atom": -1.474, "structure_is_by_analogy": true}], "energy_above_that_mixture_meV_per_atom": 11}, "notes_on_the_results": {"notes": ["Through its 6 Te, Sc shares edges with 6 Np. Through its 6 Te, Np shares edges with 2 Sc and 4 Np. That count leaves out Rb.", "The magnetic order is undecided, since the lowest states are too close to rank with confidence.", "The gap depends on the order: in r²SCAN+rVV10 and on the same k-points, another state, with opposed spins and no net moment, has a gap that is 0.10 eV wider.", "Whether the band gap is direct is left open, since the calculated cell is nearly 4 copies of a smaller one, whose bands it folds together."]}, "run_times": {"relaxation_and_ground_state": ["The learned potential PET-OMat, first guess at the structure, which DFT may not use (16 atoms): 8 s on 4 vCPUs (Intel Xeon).", "r²SCAN+rVV10 single point, 3 runs (16 atoms, spin-polarised): from 5.2 min (25 k-points, light settings) to 15 min (16 k-points) on 4 vCPUs (Intel Xeon), summing to 29 min.", "r²SCAN+rVV10 single point, 8 runs (spin-polarised): from 56 s (16 atoms, 25 k-points, light settings) to 49 min (32 atoms, 18 k-points, light settings) on 16 vCPUs, summing to 96 min.", "r²SCAN+rVV10 relaxation, 3 runs (spin-polarised): from 5.5 min (16 atoms, 4×4×4 k-mesh, 2 steps) to 19 min (32 atoms, 32 k-points, 2 steps) on 16 vCPUs (Intel Xeon), summing to 34 min.", "r²SCAN+rVV10 single point, with its SCF unconverged (32 atoms, 18 k-points, spin-polarised, light settings): 20 min on 16 vCPUs (Intel Xeon).", "r²SCAN+rVV10 single point with band energies, 3 runs (16 atoms, spin-polarised): from 3.5 min (25 k-points, bands at 9 k-points) to 9.2 min (4×4×4 k-mesh, bands at 3 k-points) on 16 vCPUs (Intel Xeon), summing to 20 min.", "r²SCAN+rVV10+SOC single point with band energies, 2 runs (16 atoms, 25 k-points): 13 min (bands at 9 k-points) and 24 min (with a search for the band edges over many further k-points) on 16 vCPUs (Intel Xeon).", "Together these used 57 vCPU-hours."]}}